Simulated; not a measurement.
{"formula": "Ti2Co", "space_group": "Fd-3m", "property": "a calculation that gave no result", "of": {"calculation": "a slab", "settings": {"faces": 3, "most_electrons": 2100, "hybrid_electrons": 1200, "states": true, "thickness": 12, "hybrid": false}, "face": "(1 0 0)", "cut": "3 of 3"}, "method": {"name": "a slab, for the crystal as relaxed in r²SCAN", "program": "dft"}, "notes": ["The remaining notes are on the crystal's structure and ground state.", "r²SCAN puts the magnetic metals Cr, Fe and Co too low in energy beside many of their compounds, so one that has been made can seem unstable, most of all where that element is among its competing phases."], "caution": "The crystal's structure or ground state is in some doubt; see the notes after the results.", "structure": {"origin_choice": 2, "cell": {"a": 11.191}, "sites": [["Ti", "16c", 0, 0, 0], ["Ti", "48f", 0.4381, 0.125, 0.125], ["Co", "32e", 0.215, 0.215, 0.215]], "relaxed_in": "r²SCAN", "starting_structure": "a calculated one from the Materials Project"}, "ground_state": {"method": "r²SCAN", "program": "dft", "energy_above_hull_meV_per_atom": 65, "magnetic_order": "antiferromagnetic"}, "notes_on_the_results": {"notes": ["The slab of (1 0 0) gave no values. A run needed more time or memory than it was given.", "The remaining notes are on the crystal's structure and ground state.", "Another structure of this formula, one built by analogy with a form of Ti₂Rh, in space group I4/mmm, lies 51 meV per atom below the crystal.", "DFT often gives a metal weak moments that the real one lacks, so this one's may not be real."]}, "run_times": {"this_calculation": ["The learned potential PET-OMat, first guess at the structure, which DFT may not use (24 atoms): 8 s on 4 vCPUs (AMD EPYC).", "The learned potential PET-OMat, screening and relaxations of candidate slabs, 3 runs (at most 96 atoms): from 97 s (1 face) to 2.9 min (5 faces) on 16 vCPUs, summing to 6.5 min.", "r²SCAN relaxation in a fixed cell, with its SCF unconverged, 6 runs (spin-polarised, cell with vacuum): from 9.4 min (48 atoms, 25 k-points) to 7.4 h (96 atoms, 15 k-points) on 16 vCPUs (AMD EPYC), summing to 23 h.", "r²SCAN relaxation in a fixed cell (48 atoms, 25 k-points, spin-polarised, cell with vacuum, 6 steps): 47 min on 32 vCPUs (AMD EPYC).", "r²SCAN relaxation in a fixed cell, 2 runs (spin-polarised, cell with vacuum, 7 steps): 28 min (48 atoms, 25 k-points) and 2.7 h (72 atoms, 20 k-points) on 16 vCPUs (AMD EPYC).", "r²SCAN single point, 6 runs (spin-polarised): from 11 min (24 atoms, 539 k-points) to 2.1 h (72 atoms, 35 k-points, cell with vacuum) on 16 vCPUs, summing to 4.2 h.", "r²SCAN relaxation in a fixed cell, out of memory, 3 runs (spin-polarised, cell with vacuum): from 4 s (96 atoms, 15 k-points) to 4 s (72 atoms, 20 k-points) on 32 vCPUs (AMD EPYC), summing to 12 s.", "r²SCAN relaxation in a fixed cell, unfinished (96 atoms, 15 k-points, spin-polarised, cell with vacuum): 5.0 h on 16 vCPUs (AMD EPYC).", "Together these used 593 vCPU-hours."]}}